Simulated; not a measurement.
{"property": "capture of carriers at a defect's level", "host": "α-Al₂O₃", "formula": "Al2O3", "space_group": "R-3c", "defect": "C on a site of Al next to Ga on a site of Al", "symbol": "C_Al–Ga_Al", "level": "(-1/-2)", "method": "Every value is calculated by DFT, and not measured, in our plane-wave PAW DFT code. Each is under its method's name: the screened hybrid HSE06; DD-r²SCAN, which is r²SCAN with a share of 1/ε∞ = 0.322 of unscreened exact exchange; the middle-range hybrid HISS; or plain r²SCAN, whose gap is too narrow. The cell has 190 sites, on r²SCAN's lattice, with one mean-value k-point and smooth cutoffs centred on 510 eV (HSE06 and HISS) and 540 eV (DD-r²SCAN and r²SCAN). Each charge's start came from a search of many sites, shapes and spins in r²SCAN and HSE06, on an earlier build. HSE06 relaxed those starts. To find two states that a downhill path joins, one charge's structure is then given the other charge and relaxed. Each method relaxed both states at those spins, and followed each along the line through the minima, with closed shells kept unpolarised. Lower electronic states were searched for at both minima's structures, and not at the other points. The points take a looser SCF tolerance than the default, which moved a test's energy by under 0.2 meV. Where the carrier leaves its orbital on the defect, the difference of the two curves is extended as a straight line. Levels have Kumagai and Oba's correction (Phys. Rev. B 89, 195205), and count from that method's own band edges. The ions beyond the cell are added, as a second vibration that a point charge displaces, to the relaxation energies, Huang–Rhys factors, light, barriers and cross-sections. Cross-sections follow Alkauskas, Yan and Van de Walle (Phys. Rev. B 90, 075202), on each method's anharmonic curves. All take HSE06's electron–phonon coupling with the bands within 26 meV of the edge, uncorrected for the cell's charge, and a point charge's Sommerfeld factor at HSE06's harmonic mean mass. That analysis is by our own code. There is no spin–orbit coupling, dispersion term, vibrational entropy or narrowing of the gap by vibrations.", "lab_check": {"result": "This kind missed most of the marks that were set before it was compared with measurements. Only its levels passed. The figures are HSE06's, mostly for Si, Ge and GaN, and no gate oxide or silicon nitride was checked.", "levels": "Passed in HSE06 and DD-r²SCAN, and missed in the other two. 55 of 57 were found, and missed by 0.13 eV on average (10% of the gap), and by up to 0.67. DD-r²SCAN's missed by 0.13, HISS's by 0.18 and r²SCAN's by 0.28. Differences within a host missed by 0.14 eV, which is 90% of their mean size, though those over 0.2 eV had the right sign in 93% of pairs. The only three in oxides (Ga₂O₃ and ZnO) were all about 0.4 eV too shallow (34 to 71% of their depth). HSE06's gaps of GaN and AlN are 8% too narrow, and the other hybrids' 5 to 16% too wide. Oxides' gaps may be further off.", "relaxation_energies": "Missed. 20 were too large by 0.17 eV on average (53% of the measured mean), as an offset and not a factor, and the other hybrids' were larger still. In GaN about 0.07 eV of that comes from how the measured ones are defined. Changes within a host were good to 28%, and those over 0.1 eV had the right sign in 96% of pairs. Ten phonon energies were 37% too low, largely as they leave out the ions beyond the cell.", "light": "Missed. All 16 energies were too low, by 0.45 eV on average (17%; DD-r²SCAN's missed by 12% and HISS's by 11%) and by up to 1.3 in ZnO, though changes over 0.2 eV within a host all had the right sign. Ten widths in GaN were within 11% on average, but their order was unreliable.", "cross_sections": "Missed badly. 30 of 44 got a value. The 16 that release under three times their relaxation energy were off by a median factor of 10, and by up to 10⁵. The other 14 were off by a median factor of about 6,000, and by up to 10¹⁰ or more, nearly all too low, as were all 7 at attractive centres.", "barriers": "Missed. The cross-sections' own had a value for only 11, which missed by 0.02 eV on average, or as much as their size. Of the 16 classical barriers on the curves, 8 were under 0.1 eV, and the rest were 0.12 to 2.3 eV. So a high barrier or a small cross-section here doesn't show that the real capture is slow."}, "known_error": "A random sample, of 69 levels of 25 defects, was repeated in HSE06 in a cell about twice as large, at one k-point. In gaps over 2 eV the levels moved by 0.3% of the gap on average, the relaxation energies by 1.5% of their mean and the barriers by 5% of theirs. In narrower gaps those were 1.3%, 7% and 27%, the last mostly in a few cases. Cross-sections typically moved under twofold, but at worst by over 10⁵ (in Ge). By the later, fuller set of those repeats, about one in nine distances between the minima, and one in seven Huang–Rhys factors, moved by 10% or more. Searching 26 crossings in all coordinates changed their barriers by about 20% of their mean, and lowered 5 by over 0.1 eV. In a small cell, VASP's HSE06 repeated 172 sums of the two relaxation energies to 0.3% of their mean in the wider gaps, and to 0.5% in the narrower. In one more it ended in another electronic state, and was 55% higher. A barrier that rests on an extended curve is rough. Searching 61 defects again, with three times the random moves, found a lower state at 7 of their 183 stable charges (4%).", "definitions": "Q is the mass-weighted distance along the straight line from the higher charge's minimum (x = 0) to the lower's (x = 1). A charge's relaxation energy is its energy at the other's structure above its own minimum. Its phonon energy is from the cell's curvature along Q about that minimum, and its Huang–Rhys factor counts the phonons in its relaxation. A barrier on the curves is the least classical energy at which the two states meet, with the carrier at its band's edge. Tunnelling or a crossing off the line can make a real activation energy far lower, and a repulsive centre's field adds to it. Marcus's is (released − λ)²/4λ, for the mean relaxation energy λ, where the two are within twofold. A capture is inverted if it releases more than the final charge's relaxation energy. Light's energies are vertical ones, between the level and that band's edge. They're given where they lie in the gap and both charges keep the carrier on the defect, and don't show that it glows. A width is at half height, for a Gaussian. It takes one vibration along the line for all those in the cell, and so is narrower than they would give wherever soft and stiff ones both take part. A cross-section is for direct capture by many phonons alone, into one final structure, and is the coefficient over √(3kT/m), with the density-of-states mass. It leaves out capture through excited or hydrogen-like states, other vibrations, Auger capture and light, so a real one can be far larger. The carrier is taken to be in its band, though many oxides trap holes by themselves. A host's atom between the sites, with an empty site beside it, has sometimes just swung aside by about 1 Å, with its bonds whole. A small v is a vacancy.", "notes_with_values_in_HSE06_unless_they_name_another_method": ["Some of these results are doubtful; see the notes after them."], "band_gap_eV": {"HSE06": 8.11, "DD-r²SCAN": 10.15, "HISS": 9.45, "r²SCAN": 7.15}, "level_above_valence_band_eV": {"HSE06": 4.66, "DD-r²SCAN": 6.46, "HISS": 6.14, "r²SCAN": 3.89}, "distance_between_the_minima_u½Å": {"HSE06": 1.8, "DD-r²SCAN": 6.23, "HISS": 6.24, "r²SCAN": 1.69}, "longest_move_of_an_atom_Å": {"HSE06": 0.28, "DD-r²SCAN": 1.03, "HISS": 1.03, "r²SCAN": 0.22}, "part_of_each_relaxation_energy_from_ions_beyond_the_cell_eV": 0.39, "states": [{"charge": -1, "net_spin_μB": 0, "structure_in_HSE06": "One O lies 0.62 Å from a 6-fold site of Al, with 1 C at 1.10 Å, 6 O at 2.23 to 2.78 Å and 1 Al at 2.59 Å. One Ga lies on a 6-fold site of Al, with 5 O at 1.82 to 2.09 Å.", "relaxation_energy_eV": {"HSE06": 1.49, "DD-r²SCAN": 2.53, "HISS": 2.64, "r²SCAN": 1.29}, "phonon_energy_meV": {"HSE06": 52, "DD-r²SCAN": 127, "HISS": 130, "r²SCAN": 52}, "Huang_Rhys_factor": {"HSE06": 25.0, "DD-r²SCAN": 20.0, "HISS": 21.0, "r²SCAN": 21.0}}, {"charge": -2, "net_spin_μB": 1, "structure_in_HSE06": "One O lies 0.75 Å from a 6-fold site of Al, with 1 C at 1.16 Å, 6 O at 2.32 to 2.83 Å, 4 Al at 2.38 to 2.92 Å and 1 Ga at 2.89 Å. One C lies on a 4-fold site of O, with 1 O at 1.16 Å, 1 Al at 1.94 Å and 1 Ga at 2.07 Å. One Ga lies on a 6-fold site of Al, with 5 O at 1.87 to 2.15 Å and 1 C at 2.07 Å. Only an atom's twelve nearest neighbours are counted, and others may be as near as the last.", "relaxation_energy_eV": {"HSE06": 1.68, "DD-r²SCAN": 2.17, "HISS": 2.1, "r²SCAN": 1.45}, "phonon_energy_meV": {"HSE06": 62, "DD-r²SCAN": 116, "HISS": 118, "r²SCAN": 58}, "Huang_Rhys_factor": {"HSE06": 24.0, "DD-r²SCAN": 19.0, "HISS": 18.0, "r²SCAN": 22.0}}], "electron_capture": {"reaction": "C_Al–Ga_Al(-1) + e⁻ → C_Al–Ga_Al(-2)", "centre": "repulsive", "energy_released_eV": {"HSE06": 3.45, "DD-r²SCAN": 3.69, "HISS": 3.3, "r²SCAN": 3.26}, "barrier_rests_on_an_extended_curve_in": "DD-r²SCAN and HISS", "Marcus's_barrier_eV": {"HSE06": 0.55, "DD-r²SCAN": 0.19, "HISS": 0.09, "r²SCAN": 0.65}, "emitted_light_eV": {"HSE06": 1.77, "DD-r²SCAN": 1.52, "HISS": 1.2, "r²SCAN": 1.81}, "its_width_at_0_K_eV": {"HSE06": 0.79, "r²SCAN": 0.75}, "absorbed_light_that_frees_the_carrier_eV": {"HSE06": 4.94, "DD-r²SCAN": 6.22, "HISS": 5.94, "r²SCAN": 4.55}, "direct_multiphonon_cross_section_at_300_K_cm²": {"HSE06": 2.2e-21, "r²SCAN": 8.7e-22}, "in_HSE06": {"coupling_eV_per_u½Å": 0.025, "coupling_taken_at": "C_Al–Ga_Al(-2)", "Sommerfeld_factor_at_300_K": 0.011, "coefficient_at_300_K_cm³_per_s": 4.1e-14, "cross_section_cm²": {"150 K": 2.2e-22, "450 K": 1.4e-20}, "its_activation_energy_near_300_K_eV": 0.11}}, "hole_capture": {"reaction": "C_Al–Ga_Al(-2) + h⁺ → C_Al–Ga_Al(-1)", "centre": "attractive", "energy_released_eV": {"HSE06": 4.66, "DD-r²SCAN": 6.46, "HISS": 6.14, "r²SCAN": 3.89}, "barrier_on_the_curves_eV": {"HSE06": "over 2.5", "DD-r²SCAN": "over 2.5", "HISS": "over 2.5"}, "Marcus's_barrier_eV": {"HSE06": 1.5, "DD-r²SCAN": 1.8, "HISS": 1.5, "r²SCAN": 1.15}, "emitted_light_eV": {"HSE06": 3.17, "DD-r²SCAN": 3.93, "HISS": 3.51, "r²SCAN": 2.6}, "its_width_at_0_K_eV": {"HSE06": 0.72, "DD-r²SCAN": 0.62, "HISS": 0.63, "r²SCAN": 0.68}, "absorbed_light_that_frees_the_carrier_eV": {"HSE06": 6.34, "DD-r²SCAN": 8.63, "HISS": 8.25, "r²SCAN": 5.34}, "doubts_on_the_cross_section": "In HSE06 the capture releases over three times its relaxation energy, where one vibration gives far too little, and other routes usually take over. An attractive centre often captures much faster through its hydrogen-like states.", "direct_multiphonon_cross_section_at_300_K_cm²": {"HSE06": "under 1e-24", "r²SCAN": "under 1e-24"}, "in_HSE06": {"coupling_eV_per_u½Å": 0.0014, "coupling_taken_at": "C_Al–Ga_Al(-1)", "Sommerfeld_factor_at_300_K": 31.0}}, "agreement_between_methods": {"the_level_lies": {"in the gap's upper half": "HSE06, DD-r²SCAN, HISS and r²SCAN"}, "the_lower_barrier_on_the_curves_is": {"the electron's": "HSE06, DD-r²SCAN, HISS and r²SCAN"}, "the_electron's_capture_is": {"inverted": "HSE06, DD-r²SCAN, HISS and r²SCAN"}, "the_hole's_capture_is": {"inverted": "HSE06, DD-r²SCAN, HISS and r²SCAN"}, "range_of_λ_among_the_hybrids_as_percent_of_its_mean": 37}, "atoms_in_HSE06": {"orbital_that_takes_the_carrier": "By Löwdin's projections at x = 0.5 and one k-point, which can make like atoms differ, it has 36% on C1 (mostly p), 27% on O1 (mostly p) and 10% on Ga1 (mostly p), and 0% on the half of the atoms that is furthest from the defect.", "bonds_and_near_distances_that_change_most_Å_from_-1_to_-2": ["C1–Ga1 2.439 → 2.075", "Al2–C1 2.535 → 2.381", "Al4–O3 2.020 → 1.935", "Al1–O4 1.956 → 2.031", "Al3–O5 1.927 → 1.859", "O6–Ga1 2.085 → 2.146"], "columns": "atom | place at x = 0, in Å from the defect's middle | move to x = 1, in Å | moments at x = 0 and 1, in μB | Bader charges likewise", "nearest_atoms": ["C1 | 0.60 -0.30 -0.30 | -0.23 -0.07 0.13 | 0.00 0.29 | 0.90 0.31", "O1 | 0.78 0.66 -0.82 | -0.11 -0.12 -0.02 | 0.00 0.33 | -1.07 -1.08", "O2 | -3.05 -0.44 1.85 | 0.05 0.00 -0.01 | 0.00 0.00 | -1.60 -1.61", "O3 | -0.50 1.16 1.78 | -0.03 0.05 0.06 | 0.00 0.03 | -1.58 -1.61", "O4 | -0.31 -1.77 1.84 | 0.00 -0.04 0.06 | 0.00 0.01 | -1.60 -1.62", "Al1 | 1.23 -1.92 0.65 | 0.02 0.03 -0.05 | 0.00 0.07 | 2.57 2.56", "O5 | -1.97 -1.56 -0.36 | -0.07 -0.04 -0.03 | 0.00 0.03 | -1.62 -1.64", "O6 | -1.96 0.92 -0.41 | -0.06 0.05 -0.02 | 0.00 0.02 | -1.65 -1.67", "O7 | 0.27 2.77 -0.30 | 0.01 -0.01 0.01 | 0.00 0.01 | -1.67 -1.69", "O8 | 2.99 0.89 -0.31 | -0.03 -0.01 0.01 | 0.00 0.01 | -1.68 -1.69", "O9 | -0.52 1.00 -2.72 | -0.02 0.01 -0.04 | 0.00 0.00 | -1.69 -1.69", "O10 | 1.92 -0.31 -2.69 | 0.00 0.00 -0.02 | 0.00 0.01 | -1.70 -1.70", "Al2 | -1.40 -0.26 -1.87 | 0.04 0.03 0.05 | 0.00 0.01 | 2.58 2.58", "Al3 | -3.69 -1.73 0.49 | 0.01 0.01 -0.01 | 0.00 0.00 | 2.58 2.59", "Al4 | -1.27 2.44 3.14 | 0.01 0.00 -0.01 | 0.00 0.00 | 2.59 2.59"]}, "curves_in_HSE06": {"columns": "x | Q in u½Å | the cell's energy in eV above its own minimum, of C_Al–Ga_Al(-1) | of C_Al–Ga_Al(-2). Brackets mark a point that the curve leaves out, as one charge's electrons are changing their state there or before it, and a dash one that wasn't obtained.", "points": ["-1.59 | -2.87 | 2.602 | (6.677)", "-1.16 | -2.10 | 1.398 | (5.054)", "-0.76 | -1.36 | 0.596 | 3.554", "-0.36 | -0.65 | 0.137 | 2.261", "0.00 | 0.00 | 0.000 | 1.284", "0.25 | 0.45 | 0.067 | 0.749", "0.50 | 0.90 | 0.270 | 0.346", "0.75 | 1.35 | 0.611 | 0.090", "1.00 | 1.80 | 1.096 | 0.000", "1.31 | 2.37 | 1.929 | 0.160", "1.60 | 2.89 | 2.943 | 0.627", "1.88 | 3.39 | 4.198 | 1.435", "2.14 | 3.87 | 5.766 | 2.646"]}, "host_crystal": {"primitive_cell_Å": ["-4.7596 0.0000 0.0000", "2.3798 -4.1219 0.0000", "-2.3798 1.3740 4.3321"], "supercell_matrix": [[-2, -3, -1], [0, 2, -1], [3, 0, -1]], "nearest_image_Å": 12.7, "means_over_directions_in_r²SCAN": {"optical_permittivity": 3.1, "static_permittivity": 10.1, "mean_longitudinal_optical_phonon_meV": 108}, "masses_of_one_band_and_valley_in_HSE06": {"electron": {"density_of_states": 0.38, "harmonic_mean": 0.38}, "hole": {"density_of_states": 2.1, "harmonic_mean": 0.9}}}, "notes_on_the_results": {"notes_with_values_in_HSE06_unless_they_name_another_method": ["This C_Al–Ga_Al(-1) lies 1.72 eV above the lowest that was found at that charge, and so is metastable. The level between the two charges' lowest states is at 6.39 eV from the valence band's edge.", "In C_Al–Ga_Al(-1) an atom has taken another's site.", "C_Al–Ga_Al(-2) is never the lowest charge (a negative U), by at least 0.38 eV: -1 and -4 are equal at 6.01 eV from the valence band's edge.", "In DD-r²SCAN and HISS an atom ended over 0.25 Å from its start, so the values are for another structure than HSE06's.", "In DD-r²SCAN and HISS the carrier moves to other atoms on the way to the valence band, and the curves follow it. Its first orbital might give a lower barrier.", "In DD-r²SCAN and HISS the carrier changes its orbital on the defect between the minima. The curves keep to one orbital, so barriers beyond that change are less sure.", "In DD-r²SCAN and HISS a curve has a hump between the minima, so the straight line is a poor path, and its barriers, phonon energies and cross-sections may be far off."]}, "run_times": ["HSE06 relaxation and search for lower electronic states in our DFT code, 4 runs (190 atoms): 21 to 39 s each on one H100.", "HSE06 in our DFT code: both charges' relaxations, the points of both curves, and the searches for lower electronic states (190 atoms): 201 s on one H100.", "HSE06 relaxation of the perfect supercell, and band edges in the primitive cell, in our DFT code (190 atoms): 22 s on one H200.", "HSE06 electron–phonon couplings with the band edges in our DFT code (190 atoms): 107 s on one H100.", "DD-r²SCAN in our DFT code: both charges' relaxations, the points of both curves, and the searches for lower electronic states (190 atoms): 263 s on one H100.", "DD-r²SCAN relaxation of the perfect supercell, and band edges in the primitive cell, in our DFT code (190 atoms): 14 s on one H200.", "HISS in our DFT code: both charges' relaxations, the points of both curves, and the searches for lower electronic states (190 atoms): 304 s on one H100.", "HISS relaxation of the perfect supercell, and band edges in the primitive cell, in our DFT code (190 atoms): 28 s on one H200.", "r²SCAN in our DFT code: both charges' relaxations, the points of both curves, and the searches for lower electronic states (190 atoms): 583 s on 32 vCPUs (Intel Xeon 6975P-C).", "r²SCAN relaxation of the perfect supercell, and band edges in the primitive cell, in our DFT code (190 atoms): 12 s on 32 vCPUs (AMD EPYC)."]}